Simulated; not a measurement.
{"formula": "RbGa(NH2)4", "space_group": "P4/n", "property": "refractive index and optical absorption", "method": {"name": "r²SCAN+rVV10 by independent particles, moved to HSE06's gap, without excitons, local fields, phonons or spin–orbit coupling", "program": "dft", "known_error": "In our tests on 54 crystals with direct gaps over 1.2 eV, it missed the refractive index measured below the gap by 3% on average, while Abbe numbers were about a quarter too high, and absorption near the edge was often only half the measured."}, "notes": ["The remaining notes are on the crystal's structure and ground state.", "The gap in r²SCAN+rVV10 is typically 20 to 30% too narrow, by our tests."], "caution": "The crystal's structure or ground state is in some doubt; see the notes after the results.", "structure": {"origin_choice": 2, "cell": {"a": 7.375, "c": 4.807}, "sites": [["Rb", "2c", 0.25, 0.25, 0.3201], ["Ga", "2a", 0.25, 0.75, 0], ["N", "8g", 0.0644, 0.6709, 0.2514], ["H", "8g", 0.0363, 0.4124, 0.817], ["H", "8g", 0.111, 0.8824, 0.5757]], "relaxed_in": "r²SCAN+rVV10", "starting_structure": "a guess, made by putting other elements into another crystal's structure, and relaxing or resizing it with learned potentials"}, "values": {"refractive_index_at_long_wavelengths": 1.68, "electronic_permittivity": 2.81, "refractive_index_at_589_nm": 1.7, "birefringence_at_long_wavelengths": 0.003, "birefringence_at_589_nm": 0.001, "abbe_number": 46, "onset_of_direct_absorption_at_1_per_μm_eV": 5.27, "onset_above_band_gap_eV": 0.29, "onset_of_direct_absorption_at_10_per_μm_eV": 6.15, "direct_absorption_at_589_nm_per_μm": 0, "efficiency_of_an_ideal_solar_cell_0.5_μm_thick_by_direct_absorption_percent": 0.0}, "ground_state": {"method": "r²SCAN+rVV10", "program": "dft", "energy_above_hull_meV_per_atom": 0, "magnetic_order": "none"}, "notes_on_the_results": {"notes": ["Every transition is moved up by 1.02 eV, which makes the least direct gap 4.98 eV, as in HSE06. That is also its band gap, to within 0.02 eV.", "The transition across r²SCAN+rVV10's least direct gap, at Γ, is forbidden or nearly so: its Kane energy 2|p|²/m is under 0.01 eV. The first transition at that point whose mean Kane energy is 1 eV or more lies 0.28 eV higher.", "Some polarisation reaches 1 per μm at 5.26 eV, and at 5.61 eV all of them do, a spread of 0.35 eV. By axis, it is first reached at 5.26 eV across c and 5.61 eV along c.", "Up to 12 eV, the mean ε₂, smoothed by 0.1 eV, has peaks of 3.0 at 8.2 eV and 2.8 at 10.7 eV.", "The onsets share the error of HSE06's gap. In our tests on crystals other than halides to which it gave 4 to 6 eV, HSE06 missed 14 measured band gaps by 0.4 eV on average, nearly always too narrow, and 28 edges of absorption by as much, either way.", "The remaining notes are on the crystal's structure and ground state.", "The crystal's relaxation moved far from the starting structure."]}, "run_times": {"this_property": ["HSE06 single point with band energies (28 atoms, 36 k-points, bands at 5 k-points): 16 s on 16 vCPUs (AMD EPYC).", "r²SCAN+rVV10 single point with independent-particle optics (28 atoms, 72 k-points, 36-point k-mesh for the optics, 116 bands, k·p interpolation between the k-points): 44 s on 4 vCPUs (Intel Xeon).", "r²SCAN+rVV10 single point with independent-particle optics (28 atoms, 72 k-points, 1 k-point for the optics, 42 empty bands): 20 s on 4 vCPUs (Intel Xeon).", "Together these used 8.5 vCPU-minutes."]}}